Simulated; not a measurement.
{"formula": "RbTl3Br8", "space_group": "C2/m", "property": "band gap", "method": {"name": "HSE06, without phonons or spin–orbit coupling, but for the values that name the coupling", "program": "dft", "known_error": "In our tests on 150 semiconductors to which it gave 1 to 4 eV, HSE06 missed the measured gap by 0.3 eV on average, and was up to about 1 eV too narrow in ionic ones."}, "notes": ["HSE06's band edges were sought on its k-mesh, at points where the ground state's bands lie at or near their edges, and where its own levels pointed to a narrower gap. So a place that symmetry doesn't fix is usually taken from those bands, and is only rough.", "The change that spin–orbit coupling makes to the gap is from HSE06 made self-consistent with it.", "Coordinates of k are in the reciprocal axes of the conventional cell."], "caution": "The crystal's structure or ground state is in some doubt; see the notes after the results.", "values": {"band_gap_eV": 2.72, "gap_type": "indirect, but nearly direct", "valence_top_at": "zone-boundary point k = (0, 0, 0.5)", "conduction_bottom_at": "near k = (0.2, 0, 0.22)", "least_direct_gap_eV": 2.73, "least_direct_gap_at": "near k = (0.17, 0, 0.33)", "band_gap_with_spin_orbit_eV": 2.68, "least_direct_gap_with_spin_orbit_eV": 2.69}, "structure": {"cell": {"a": 10.537, "b": 7.891, "c": 11.009, "beta": 91.38}, "sites": [["Rb", "2a", 0, 0, 0], ["Tl", "2c", 0, 0, 0.5], ["Tl", "4i", 0.4308, 0, 0.7443], ["Br", "4i", 0.3152, 0, 0.5353], ["Br", "4i", 0.3242, 0, 0.9533], ["Br", "8j", 0.0778, 0.2336, 0.7461]], "relaxed_in": "r²SCAN+rVV10", "starting_structure": "a calculated one from the Alexandria database"}, "ground_state": {"method": "r²SCAN+rVV10", "program": "dft", "energy_above_hull_meV_per_atom": 36, "band_gap_eV": 2.05, "band_gap_with_spin_orbit_eV": 2.01, "magnetic_order": "none"}, "notes_on_the_results": {"notes": ["At their nearest, the two edges' k-points lie 0.20 Å⁻¹ apart.", "The remaining notes are on the crystal's structure and ground state.", "The crystal's relaxation moved far from the starting structure."]}, "run_times": {"this_property": ["HSE06 single point with band energies, 2 runs (12 atoms): 10 s (16 k-points, bands at 3 k-points) and 15 s (18 k-points, bands at 6 k-points) on 16 vCPUs (AMD EPYC).", "HSE06+SOC single point with band energies (12 atoms, 16 k-points, bands at 3 k-points): 53 s on 32 vCPUs (Intel Xeon).", "Together these used 35 vCPU-minutes."]}}